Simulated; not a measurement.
{"formula": "CsKIBr", "space_group": "R3m", "property": "refractive index and optical absorption", "method": {"name": "r²SCAN with spin–orbit coupling, by independent particles, with the shift that would give HSE06's gap without the coupling, and without excitons, local fields or phonons", "program": "dft", "known_error": "In our tests it missed 15 measured gaps of compounds of Tl, Pb or Bi by 0.4 eV on average, mostly too low, and eight refractive indices were 4% too high."}, "notes": ["Each transition is smeared by 0.1 eV, which limits how well an onset is placed.", "The onsets rest on HSE06's gap, which is too narrow in such halides, and leave out excitons, which lower a real edge and so take back part of that error. In our tests on five, that gap lay from 1.5 eV under the measured edge of absorption to 0.3 above it.", "The remaining notes are on the crystal's structure and ground state.", "The gap of a halide in r²SCAN+rVV10 is typically 25 to 35% too narrow, by our tests.", "With spin–orbit coupling a gap in r²SCAN+rVV10 is usually too narrow, so it needn't be nearer the real one than the gap without."], "structure": {"cell": {"a": 4.981, "c": 24.999}, "sites": [["Cs", "3a", 0, 0, 0], ["K", "3a", 0, 0, 0.4885], ["I", "3a", 0, 0, 0.235], ["Br", "3a", 0, 0, 0.7531]], "relaxed_in": "r²SCAN+rVV10", "starting_structure": "a calculated one from the Alexandria database"}, "values": {"refractive_index_at_long_wavelengths": 1.68, "electronic_permittivity": 2.82, "refractive_index_at_589_nm": 1.71, "refractive_index_at_589_nm_by_polarisation": {"across c": 1.71, "along c": 1.72}, "birefringence_at_long_wavelengths": 0.009, "birefringence_at_589_nm": 0.01, "abbe_number": 30, "onset_of_direct_absorption_at_1_per_μm_eV": 4.75, "onset_above_band_gap_eV": 0.15, "onset_of_direct_absorption_at_10_per_μm_eV": 5.6, "direct_absorption_at_589_nm_per_μm": 0, "efficiency_of_an_ideal_solar_cell_0.5_μm_thick_by_direct_absorption_percent": 0.0}, "ground_state": {"method": "r²SCAN+rVV10", "program": "dft", "energy_above_hull_meV_per_atom": 41, "magnetic_order": "none"}, "notes_on_the_results": {"notes": ["Every transition is moved up by 0.44 eV, which without the coupling would make the least direct gap 4.91 eV, as in HSE06. The coupling narrows r²SCAN's least direct gap by 0.30 eV, to 4.16 eV, which the shift makes 4.60 eV. It narrows r²SCAN's band gap by 0.30 eV, and the same change turns the 4.91 eV in HSE06 into 4.60 eV.", "Some polarisation reaches 1 per μm at 4.71 eV, and at 4.80 eV all of them do, a spread of 0.10 eV. By axis, it is first reached at 4.71 eV across c and 4.80 eV along c.", "Up to 12 eV, the mean ε₂, smoothed by 0.1 eV, has a peak of 4.0 at 8.5 eV.", "Without the coupling, by the same functional and shift, absorption would reach 1 per μm at 4.98 eV, which is 0.07 eV above its band gap of 4.91 eV; the spread between polarisations would be 0.18 eV; the index at 589 nm would be 1.71; the Abbe number would be 30.5; a film's efficiency would be 0.0%."]}, "run_times": {"this_property": ["r²SCAN single point, 2 runs (4 atoms): 5 s (50 k-points) and 10 s (256 k-points) on 4 vCPUs (Intel Xeon).", "r²SCAN single point with band energies, 2 runs (4 atoms, 50 k-points): 9 s (bands at 3 k-points) and 12 s (bands at 56 k-points) on 4 vCPUs (Intel Xeon).", "HSE06 single point (4 atoms, 32 k-points): 7 s on 16 vCPUs (Intel Xeon).", "r²SCAN+SOC single point with band energies (4 atoms, 50 k-points, with a search for the band edges over many further k-points): 11 s on 16 vCPUs (Intel Xeon).", "r²SCAN+SOC single point with independent-particle optics (4 atoms, 108 k-points, 13,500-point k-mesh for the optics, 104 bands): 12 min on 16 vCPUs (Intel Xeon).", "r²SCAN single point with independent-particle optics (4 atoms, 108 k-points, 13,500-point k-mesh for the optics, 52 bands): 73 s on 16 vCPUs (Intel Xeon).", "r²SCAN single point with independent-particle optics (4 atoms, 108 k-points, 52 bands, k·p interpolation between the k-points): 29 s on 4 vCPUs (Intel Xeon).", "Together these used 3.6 vCPU-hours."]}}